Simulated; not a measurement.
{"title": "HCl breaking the last Si–Si back bond of (*Si)Si(OH)₃, on Si(111), with one H on each top Si atom", "sort": "cleavage of the last back bond", "process": "chemical etching, by neutral molecules or atoms in a vacuum, with no ions, light or solvent", "equation": "(*Si)Si(OH)₃ + HCl(g) → *SiH + SiCl(OH)₃(g)", "notation": "A star marks an atom that is bound to the rest of the solid, a dot a dangling bond, and (g) one molecule or atom in the gas.", "surface": "Si(111), with one H on each top Si atom. In place of one H, a further Si atom with OH, OH and OH was bound to the surface.", "molecules": ["HCl, hydrogen chloride"], "series": [{"series": "A molecule breaks one of a surface atom's bonds (the proton's relay: none; the surface: Si(111), with one H on each top Si atom; the site: 1; the bond: to *Si (a back bond); the atom's end groups: (OH)₃; the atom's bonds to the solid: 1; the added atom: Si)", "what_changes": "the etchant", "here": "HCl"}, {"series": "A molecule breaks one of a surface atom's bonds (the etchant: HCl; the proton's relay: none; the surface: Si(111), with one H on each top Si atom; the site: 1; the bond: to *Si (a back bond); the atom's bonds to the solid: 1; the added atom: Si)", "what_changes": "the atom's end groups", "here": "(OH)₃"}], "method": {"slab": "The slab was cut from the bulk crystal, with 3 bilayers and an H-capped back. The lowest bilayer and its H are held. For this record DFT relaxed all but the 27 held atoms of the slab's 78 (Si₅₅H₂₀O₃), in a periodic cell of 11.53 by 11.53 Å at 120° (1.15 nm²) that is 27.5 Å high. The cell's sides and the held atoms' places were set beforehand, with our DFT code, another plane-wave PAW code.", "dft": "Plane-wave PAW DFT in VASP 6.6.1, with a cutoff of 500 eV, a 2×2 mesh of k-points shifted from Γ by 0.5 and 0.5 of a step, Gaussian smearing of 0.01 eV and a dipole correction. Each gas is one molecule in a box, at the same cutoff. The PAW datasets are VASP's Cl_h, H_GW, O_GW_new and Si, whose projectors are applied in real space on slabs. Structures were converged on r²SCAN+rVV10's own forces, to 0.03 eV/Å unless a doubt says otherwise, by our optimiser, in which a learned potential only chooses the next point. Each energy is then a single point from a fresh start, with its total moment held at a whole number. Where a closed shell on a slab had orbitals that polarise easily, or a narrow gap, a start with opposed moments was tried too, and a triplet if that won, if the gap was narrow or, in r²SCAN+rVV10, if one atom had filled and empty levels close together. A molecule with a small gap was tried at other total moments. Other methods began from r²SCAN+rVV10's moments, and on a slab kept an open shell's total. The lowest state is given, and that search can miss a lower one. The values in HSE06-D3(BJ), rev-vdW-DF2 and RPBE are such single points on r²SCAN+rVV10's structures, and not those methods' own minima or saddles. RPBE has no dispersion term, so can put a state that dispersion binds, as it does a large adsorbed molecule, far too high. Short launches in RPBE start each run, seed its spins, and print the charges of r²SCAN+rVV10's orbitals, which they then hold still. Their energies and forces, of which VASP can warn, aren't used. HSE06's exact exchange is on VASP's coarser grid (PRECFOCK = Fast), which by an estimate puts about 1% of such cases off by 0.02 to 0.05 eV, or over 10% of a small value.", "search": "Paths were searched with the potential PET-MAD (PET-MAD-S 1.6, learned from r²SCAN without spin), with D3(BJ) added. From 1 choice of reacting atoms it relaxed 112 poses with the bonds half made, tried to climb from 16 of them to saddles, and drove the bonds from 10 other starts, and found 22 paths, repeats included. 4 of the lowest paths were then tried in DFT. The record gives one that runs downhill from the gas if there is one, and otherwise the lowest, preferring those without side reactions. Each saddle has a negative curvature in DFT, and was followed down on both sides. A lower path, or another reaction altogether, may exist. Any barrier between the gas and the path's start wasn't searched for in DFT. Beside those counts, a second search from 40 new starts, with another learned potential, offered DFT one further path. The path that is given came from it. The lowest product was also sought by a second search, from new starts.", "clusters": "A value “on a cluster” is the slab's in HSE06-D3(BJ), plus the named method's less HSE06-D3(BJ)'s on H13ClO3Si5, which is cut from each structure around the reacting atoms, with H on its 9 cut bonds. A gas is its own cluster. Those runs are PySCF's, all-electron and scalar-relativistic (X2C), with density fitting and no counterpoise correction. The functionals are in x2c-TZVPPall with added diffuse functions, and the VV10 and rVV10 terms are evaluated on densities that were converged without them. CCSD(T) is on restricted Hartree–Fock orbitals in x2c-TZVPPall, with a frozen core, and without the empty natural orbitals that MP2 and HSE06 hardly fill. MP2 adds those orbitals and the step to x2c-QZVPPall with diffuse functions, without extrapolating. Whatever the cluster leaves out, such as most of a molecule's binding by dispersion, stays the hybrid's. As a test of the cut, the change from r²SCAN+rVV10 to HSE06-D3(BJ) in the barrier differs by 0.01 eV between cluster and slab, or 1% of that value. In six steps of deposition, ωB97M-V's values on a cluster lay a mean 0.07 eV (6%) from its values on the whole slab in our DFT code, mostly binding more, and 0.19 eV (25%) for one adsorption.", "zero_point_terms": "They are harmonic, from the vibrations of 13 atoms at and around the reacting bonds, with all the others held. DFT's are from central differences of 0.03 Å, which soften the turning of an X–H, so that a free H₂'s or HF's reads up to about 200i cm⁻¹. "}, "known_errors": ["Where 17 saddles from the same search were set against experiments, mostly for small molecules on silicon and metals, r²SCAN+rVV10's energy from the gas was off by 0.38 eV on average (70% of their mean size), and too low in 16. Against seven measured activation energies of eliminations from silanes, halodisilanes and germanes in the gas, r²SCAN+rVV10 with zero-point terms was off by 0.18 eV on average (8%), and missed our mark on the changes between like reactions (0.28 eV off, or about 100% of their mean size). On those molecules ωB97M-V (7%) and CCSD(T) (5%) met our marks. The highest step of one atom's removal didn't predict the measured activation energies of eight whole etches of Si and SiO₂, and missed our mark. Three of those, all by halogens or their atoms, had a stage for which no path to a stable product was found, and the other five were off by 0.8 eV on average (about 80%). These checks, and any counts of repeated searches, are from calculations in our DFT code, another code. The quickest 26 of 28 steps that were searched afresh in both codes had the same sort of outcome, though in one a search found only a part of the path. Their r²SCAN+rVV10 barriers and other energies differed by a mean 0.018 eV (under 2%), and by at most 0.05 eV but for two reaction energies (0.13 and 0.28 eV), whose searches probably found different products. The other 2 weren't compared.", "In a random 44 steps with a whole barrier, a harder search from another seed moved that by a mean 0.04 eV (3%), and lowered no highest saddle by over 0.05 eV, but in two it found only a barrier 0.3 or 0.5 eV (5 or 48%) higher. Of eight with a partial or stray path, it lowered one by 1.05 eV (75% of those barriers' mean). Of 11 with no barrier, it gave a saddle in one. ", "Energies are electronic ones, extrapolated to no smearing, with no zero-point, thermal or entropy terms and no spin–orbit coupling. They hold for this slab and coverage, and the slab's size wasn't varied for this case."], "reacting_bonds": {"mechanism_searched": "The reacting Si atom gains Cl, and the Si atom from which it parts gains H.", "site_and_mechanism": "directly", "bonds_to_form": ["Si72–Cl79", "Si46–H80"], "bonds_to_break": ["Cl79–H80", "Si72–Si46"]}, "outcome": "One saddle was found on the path.", "values": [{"quantity": "barrier", "definition": "The energy of the saddle less that of the adsorbed complex. The path itself starts 0.20 eV above the latter, and no barrier between those two was calculated.", "eV": {"r²SCAN+rVV10": 1.25, "CCSD(T) on a cluster": 1.57, "HSE06-D3(BJ)": 1.38, "rev-vdW-DF2": 1.21, "RPBE": 1.5, "ωB97M-V on a cluster": 1.51}, "agreement": "The slab's 3 methods with dispersion span 0.17 eV, or 14% of r²SCAN+rVV10's value.", "zero_point_term_to_add_eV": {"r²SCAN+rVV10": -0.03}}, {"quantity": "saddle's energy from the gas", "definition": "The energy of the saddle less that of the reactants apart. It's negative where the saddle lies below the gas's level.", "eV": {"r²SCAN+rVV10": 0.84, "CCSD(T) on a cluster": 1.24, "HSE06-D3(BJ)": 0.99, "rev-vdW-DF2": 0.84, "RPBE": 1.43, "ωB97M-V on a cluster": 1.16}, "agreement": "The slab's 3 methods with dispersion agree on the sign, and span 0.15 eV, or 18% of r²SCAN+rVV10's value. RPBE, without dispersion, has the same sign as r²SCAN+rVV10.", "zero_point_term_to_add_eV": {"r²SCAN+rVV10": 0.01}}, {"quantity": "reverse barrier", "definition": "The energy of the saddle less that of the path's end.", "eV": {"r²SCAN+rVV10": 1.9, "CCSD(T) on a cluster": 2.26, "HSE06-D3(BJ)": 1.93, "rev-vdW-DF2": 1.76, "RPBE": 2.34, "ωB97M-V on a cluster": 2.23}, "agreement": "The slab's 3 methods with dispersion span 0.17 eV, or 9% of r²SCAN+rVV10's value.", "zero_point_term_to_add_eV": {"r²SCAN+rVV10": -0.03}}, {"quantity": "adsorption energy", "definition": "The energy of the adsorbed complex less that of the reactants apart. It's negative where the gas binds, before it reacts. Only places near the reacting sites were searched.", "eV": {"r²SCAN+rVV10": -0.4, "CCSD(T) on a cluster": -0.33, "HSE06-D3(BJ)": -0.4, "rev-vdW-DF2": -0.37, "RPBE": -0.07, "ωB97M-V on a cluster": -0.35}, "agreement": "The slab's 3 methods with dispersion agree on the sign, and span 0.03 eV, or 8% of r²SCAN+rVV10's value. RPBE, without dispersion, has the same sign as r²SCAN+rVV10.", "zero_point_term_to_add_eV": {"r²SCAN+rVV10": 0.04}}, {"quantity": "reaction energy", "definition": "The energy of the products apart less that of the reactants apart. It's negative where the step releases energy. The surface after was relaxed from this path's end, and may not be in its lowest form.", "eV": {"r²SCAN+rVV10": -0.78, "CCSD(T) on a cluster": -0.71, "HSE06-D3(BJ)": -0.58, "rev-vdW-DF2": -0.64, "RPBE": -1.04, "ωB97M-V on a cluster": -0.75}, "agreement": "The slab's 3 methods with dispersion agree on the sign, and span 0.20 eV, or 26% of r²SCAN+rVV10's value. RPBE, without dispersion, has the same sign as r²SCAN+rVV10.", "zero_point_term_to_add_eV": {"r²SCAN+rVV10": 0.04}}, {"quantity": "reaction energy before anything leaves", "definition": "The energy of the path's end less that of the reactants apart.", "eV": {"r²SCAN+rVV10": -1.05, "CCSD(T) on a cluster": -1.02, "HSE06-D3(BJ)": -0.94, "rev-vdW-DF2": -0.92, "RPBE": -0.91, "ωB97M-V on a cluster": -1.07}, "agreement": "The slab's 3 methods with dispersion agree on the sign, and span 0.13 eV, or 12% of r²SCAN+rVV10's value. RPBE, without dispersion, has the same sign as r²SCAN+rVV10.", "zero_point_term_to_add_eV": {"r²SCAN+rVV10": 0.04}}, {"quantity": "desorption energy of what leaves", "definition": "The energy of the products apart less that of the path's end. It includes the surface's relaxation afterwards, and no barrier to it was searched for.", "eV": {"r²SCAN+rVV10": 0.27, "CCSD(T) on a cluster": 0.31, "HSE06-D3(BJ)": 0.36, "rev-vdW-DF2": 0.28, "RPBE": -0.13, "ωB97M-V on a cluster": 0.32}, "agreement": "The slab's 3 methods with dispersion agree on the sign, and span 0.09 eV, or 33% of r²SCAN+rVV10's value. RPBE, without dispersion, has the opposite sign to r²SCAN+rVV10.", "zero_point_term_to_add_eV": {"r²SCAN+rVV10": -0.01}}], "rate_constants": {"about": "log₁₀ of rates in s⁻¹ over one saddle at one site, by harmonic transition-state theory. Each takes its method's energies, and r²SCAN+rVV10's quantum vibrations of the atoms that the zero-point terms cover, with those under 50 cm⁻¹ raised to that. The spread is that of the methods with dispersion. It isn't the whole error, since tunnelling, other paths, anharmonic motion and the other atoms' entropy are left out. None is given where a barrier is too low for the theory, or from a molecule that the method binds by under 3kT. They haven't been checked against measurements, and aren't rates of growth or etching.", "tables": [{"of": "From the gas over the saddle. It's for a free site and an ideal gas at 1 Torr, and holds while adsorbed molecules mostly desorb again. None is given where they would mostly fill the site.", "rates": [{"celsius": 25, "log10_per_second": {"r²SCAN+rVV10": -12.4, "CCSD(T) on a cluster": -19.1, "HSE06-D3(BJ)": -14.9, "rev-vdW-DF2": -12.3, "RPBE": -22.3, "ωB97M-V on a cluster": -17.8}, "spread_in_decades": 6.8}, {"celsius": 250, "log10_per_second": {"r²SCAN+rVV10": -6.4, "CCSD(T) on a cluster": -10.2, "HSE06-D3(BJ)": -7.8, "rev-vdW-DF2": -6.3, "RPBE": -12.0, "ωB97M-V on a cluster": -9.4}, "spread_in_decades": 3.9}, {"celsius": 600, "log10_per_second": {"r²SCAN+rVV10": -3.1, "CCSD(T) on a cluster": -5.4, "HSE06-D3(BJ)": -3.9, "rev-vdW-DF2": -3.1, "RPBE": -6.5, "ωB97M-V on a cluster": -4.9}, "spread_in_decades": 2.3}]}, {"of": "From the adsorbed complex over the saddle. The molecule can desorb instead, so this doesn't rank gases by how readily they react.", "rates": [{"celsius": 25, "log10_per_second": {"r²SCAN+rVV10": -8.9, "CCSD(T) on a cluster": -14.4, "HSE06-D3(BJ)": -11.3, "rev-vdW-DF2": -8.3, "RPBE": null, "ωB97M-V on a cluster": -13.3}, "spread_in_decades": 6.1}, {"celsius": 250, "log10_per_second": {"r²SCAN+rVV10": -0.3, "CCSD(T) on a cluster": -3.4, "HSE06-D3(BJ)": -1.6, "rev-vdW-DF2": 0.1, "RPBE": null, "ωB97M-V on a cluster": -2.8}, "spread_in_decades": 3.5}, {"celsius": 600, "log10_per_second": {"r²SCAN+rVV10": 4.3, "CCSD(T) on a cluster": 2.4, "HSE06-D3(BJ)": 3.5, "rev-vdW-DF2": 4.5, "RPBE": null, "ωB97M-V on a cluster": 2.8}, "spread_in_decades": 2.1}]}, {"of": "Backwards from the path's end over the saddle. The molecule can desorb instead, so this doesn't rank gases by how readily they react.", "rates": [{"celsius": 25, "log10_per_second": {"r²SCAN+rVV10": -20.5, "CCSD(T) on a cluster": -26.6, "HSE06-D3(BJ)": -21.0, "rev-vdW-DF2": -18.1, "RPBE": null, "ωB97M-V on a cluster": -26.1}, "spread_in_decades": 8.5}, {"celsius": 250, "log10_per_second": {"r²SCAN+rVV10": -7.1, "CCSD(T) on a cluster": -10.6, "HSE06-D3(BJ)": -7.4, "rev-vdW-DF2": -5.8, "RPBE": null, "ωB97M-V on a cluster": -10.3}, "spread_in_decades": 4.8}, {"celsius": 600, "log10_per_second": {"r²SCAN+rVV10": 0.0, "CCSD(T) on a cluster": -2.1, "HSE06-D3(BJ)": -0.2, "rev-vdW-DF2": 0.8, "RPBE": null, "ωB97M-V on a cluster": -1.9}, "spread_in_decades": 2.9}]}]}, "notes": ["A separate search over sites and conformers found no product of this equation alone that lies more than 0.05 eV below this path's."], "states": {"about": "All of these are r²SCAN+rVV10's, unless a key names another method. An atom's number is its place in the cell, and a bonded neighbour is any atom within about 1.3 times the sum of the covalent radii, which at a saddle can be a mere contact. Energies count from the surface before the step, with any arriving gas far away. An imaginary wavenumber is from DFT's curvature along a direction that the optimiser's model gave, so its size is roughly a lower limit. Stiff vibrations are the harmonic ones above 1300 cm⁻¹, of the atoms around the reacting bonds alone. A slab's gap and edges are those of the whole thin slab at its k-points, surface states and underside included, so they aren't the material's own. Those points omit Γ, so they can overstate even the slab's gap, and serve only to compare states. Where a molecule has no bound empty level, its LUMO is a state of its box. The dipole is the whole cell's, and is positive where its positive end is on top. Bader's charges are left out where their basins were doubtful, and on a slab with covalent bonds between like atoms, where their signs can mislead. Hirshfeld's are on another scale, and are usually several times smaller. ", "in_order": [{"state": "the surface before the step", "is": "a minimum", "lengths_Å": {"Si72–Si46": 2.34}, "stiff_vibrations_per_cm": [3793, 3807, 3810], "bonded_neighbours_Å": {"Si46": "Si72 2.34, Si37 2.34, Si43 2.35, Si45 2.35", "Si72": "O73 1.64, O77 1.64, O75 1.64, Si46 2.34"}, "hirshfeld_charges_e": {"Si46": -0.01, "Si72": 0.42}, "gap_eV": {"r²SCAN+rVV10": 1.43, "HSE06-D3(BJ)": 1.85}, "band_edges_from_the_vacuum_eV": {"r²SCAN+rVV10": {"highest_filled": -5.01, "lowest_empty": -3.58}, "HSE06-D3(BJ)": {"highest_filled": -5.28, "lowest_empty": -3.43}}, "dipole_e_Å": 0.03}, {"state": "the arriving gas", "is": "a molecule of HCl", "lengths_Å": {"Cl79–H80": 1.28}, "stiff_vibrations_per_cm": [2979], "bonded_neighbours_Å": {"Cl79": "H80 1.28", "H80": "Cl79 1.28"}, "hirshfeld_charges_e": {"Cl79": -0.11, "H80": 0.11}, "homo_lumo_gap_eV": {"r²SCAN+rVV10": 7.79, "HSE06-D3(BJ)": 8.3}}, {"state": "the adsorbed complex", "is": "a minimum off the path, the lowest that was found with the gas whole, which may lie at another site", "energy_eV": -0.4, "lengths_Å": {"Cl79–H80": 1.31, "H80–O77": 1.79, "Cl79–H76": 2.45}, "stiff_vibrations_per_cm": [2543, 3718, 3773, 3776], "bonded_neighbours_Å": {"H76": "O75 0.97", "O77": "H78 0.96, Si72 1.65", "Cl79": "H80 1.31", "H80": "Cl79 1.31"}, "hirshfeld_charges_e": {"H76": 0.13, "O77": -0.25, "Cl79": -0.09, "H80": 0.08}, "gap_eV": {"r²SCAN+rVV10": 1.43, "HSE06-D3(BJ)": 1.85}, "dipole_e_Å": -0.27}, {"state": "the path's start", "is": "a minimum", "energy_eV": -0.2, "lengths_Å": {"Si72–Cl79": 4.19, "Si46–H80": 5.58, "Cl79–H80": 1.28, "Si72–Si46": 2.35}}, {"state": "the saddle", "is": "a saddle", "energy_eV": 0.84, "lengths_Å": {"Si72–Cl79": 2.89, "Si46–H80": 1.8, "Cl79–H80": 1.76, "Si72–Si46": 2.62}, "angles_deg": {"H80–Cl79–Si72": 37, "Si46–Si72–Cl79": 79, "Cl79–H80–Si46": 159, "Si72–Si46–H80": 44}, "imaginary_wavenumber_per_cm": 692, "stiff_vibrations_per_cm": [3637, 3721, 3736], "bonded_neighbours_Å": {"Si46": "H80 1.80, Si43 2.36, Si37 2.36, Si45 2.37, Si72 2.62", "Si72": "O77 1.61, O75 1.62, O73 1.62, H80 1.82, Si46 2.62", "Cl79": "none", "H80": "Si46 1.80, Si72 1.82"}, "hirshfeld_charges_e": {"Si46": 0.05, "Si72": 0.48, "Cl79": -0.19, "H80": -0.01}, "gap_eV": {"r²SCAN+rVV10": 1.43, "HSE06-D3(BJ)": 1.86}, "dipole_e_Å": -0.26}, {"state": "the path's end", "is": "a minimum", "energy_eV": -1.05, "lengths_Å": {"Si72–Cl79": 2.06, "Si46–H80": 1.49, "Cl79–H80": 3.13, "Si72–Si46": 4.48}, "stiff_vibrations_per_cm": [2159, 3814, 3818, 3850], "bonded_neighbours_Å": {"Si46": "H80 1.49, Si37 2.34, Si45 2.34, Si43 2.35", "Si72": "O75 1.62, O77 1.62, O73 1.62, Cl79 2.06", "Cl79": "Si72 2.06", "H80": "Si46 1.49"}, "hirshfeld_charges_e": {"Si46": 0.06, "Si72": 0.51, "Cl79": -0.12, "H80": -0.07}, "gap_eV": {"r²SCAN+rVV10": 1.43, "HSE06-D3(BJ)": 1.85}, "dipole_e_Å": -0.09}, {"state": "the surface after the step", "is": "a minimum", "lengths_Å": {"Si46–H80": 1.5}, "stiff_vibrations_per_cm": [2144], "bonded_neighbours_Å": {"Si46": "H80 1.50, Si37 2.35, Si45 2.35, Si43 2.35", "H80": "Si46 1.50"}, "hirshfeld_charges_e": {"Si46": 0.06, "H80": -0.07}, "gap_eV": {"r²SCAN+rVV10": 1.43, "HSE06-D3(BJ)": 1.85}, "band_edges_from_the_vacuum_eV": {"r²SCAN+rVV10": {"highest_filled": -5.05, "lowest_empty": -3.62}, "HSE06-D3(BJ)": {"highest_filled": -5.27, "lowest_empty": -3.42}}, "dipole_e_Å": 0.0}, {"state": "the leaving gas", "is": "a molecule of SiH₃O₃Cl", "lengths_Å": {"Si72–Cl79": 2.06}, "stiff_vibrations_per_cm": [3855, 3861, 3863], "bonded_neighbours_Å": {"Si72": "O75 1.62, O73 1.62, O77 1.62, Cl79 2.06", "Cl79": "Si72 2.06"}, "hirshfeld_charges_e": {"Si72": 0.51, "Cl79": -0.15}, "homo_lumo_gap_eV": {"r²SCAN+rVV10": 7.35, "HSE06-D3(BJ)": 7.88}}]}, "structures": {"about": "Positions in Å of the reacting groups and the atoms that hold them, with the vacuum along +z. The minima and saddles are r²SCAN+rVV10's. The slab is periodic in its plane, so two bonded atoms may be printed a cell apart.", "the path's start": "Si37 5.76 5.54 13.78; Si43 1.93 5.53 13.76; Si45 3.84 2.22 13.76; Si46 3.84 4.43 14.56; Si72 3.79 4.36 16.90; O73 3.83 5.86 17.52; H74 3.14 6.47 17.24; O75 2.42 3.62 17.42; H76 2.24 2.72 17.13; O77 5.15 3.64 17.45; H78 5.10 2.70 17.67; Cl79 3.96 0.42 18.32; H80 4.12 -0.40 17.35", "the saddle": "Si37 5.78 5.56 13.83; Si43 1.90 5.55 13.81; Si45 3.84 2.20 13.82; Si46 3.84 4.44 14.58; Si72 3.88 5.20 17.09; O73 3.88 6.78 16.71; H74 3.01 7.20 16.68; O75 2.48 4.95 17.86; H76 2.34 4.02 18.11; O77 5.33 4.95 17.73; H78 5.50 4.03 17.96; Cl79 3.87 2.33 17.37; H80 3.83 3.63 16.18", "the path's end": "Si37 5.77 5.55 13.75; Si43 1.92 5.55 13.79; Si45 3.84 2.21 13.77; Si46 3.85 4.43 14.51; Si72 2.69 4.92 18.80; O73 1.75 5.78 17.80; H74 0.88 5.43 17.57; O75 2.23 5.19 20.33; H76 2.70 4.73 21.03; O77 4.23 5.38 18.64; H78 4.62 5.28 17.76; Cl79 2.48 2.92 18.36; H80 3.89 4.43 16.00"}, "run_times": ["relaxations with the learned potential PET-MAD and D3(BJ) (78 atoms): 112 s on 8 vCPUs (AMD EPYC).", "search for the step's paths with the learned potential PET-MAD and D3(BJ) (80 atoms): 3,385 s on 16 vCPUs (AMD EPYC).", "starts for a second search with the learned potential PET-MAD and D3(BJ) (80 atoms): 321 s on 8 vCPUs (AMD EPYC).", "searches for saddles and their ends with a learned potential, and not DFT (80 atoms): 45 s on one shared H100.", "single points on a second search's paths with the learned potential PET-MAD and D3(BJ) (80 atoms): 64 s on 4 vCPUs (Intel Xeon).", "search for the lowest product with the learned potential PET-MAD and D3(BJ) (80 atoms): 149 s on 16 vCPUs (AMD EPYC).", "first guesses at the step's saddles with the learned potential PET-MAD and D3(BJ) (80 atoms): 431 s on 16 vCPUs (AMD EPYC).", "relaxations with a learned potential, and not DFT (72 atoms): 12 s on one shared H100.", "checks of the proposed structures with the learned potential PET-MAD and D3(BJ) (80 atoms): 68 s on 8 vCPUs (AMD EPYC).", "single points of a molecule or a capped cluster in HSE06-D3(BJ), ωB97M-V, r²SCAN+rVV10, in a triple-zeta basis, in PySCF, 7 runs (2 to 22 atoms): 6 to 647 s each on 8 vCPUs (AMD EPYC).", "CCSD(T) of a molecule or a capped cluster in a triple-zeta basis, with MP2 in a quadruple-zeta one, in PySCF, 4 runs (20 to 22 atoms): 569 to 1,446 s each on 16 vCPUs (AMD EPYC).", "CCSD(T) of a molecule or a capped cluster in a triple-zeta basis, with MP2 in a quadruple-zeta one, in PySCF, 3 runs (2 to 14 atoms): 8 to 279 s each on 8 vCPUs (AMD EPYC)."]}